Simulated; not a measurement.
{"title": "First ligand exchange, on β-Si₃N₄(0001) with 6.0 NH₂ and 6.0 NH per nm²: AlMe₂Cl monomer binds at N–H and loses Me as CH₄", "sort": "first ligand exchange", "process": "Steps of this sort occur in a precursor's half-cycle of atomic layer deposition. These molecules and this surface are one of many combinations that were calculated for comparison, and need not be a working process.", "equation": "N–H* + AlMe₂Cl → N–AlMeCl* + CH₄", "notation": "A star marks what is bound to the surface. Me is methyl. AlMe₂Cl arrives as a monomer. Such compounds can form dimers or chains, and the energies leave out what it takes to part those.", "surface": "β-Si₃N₄(0001) with 6.0 NH₂ and 6.0 NH per nm²", "molecules": ["AlMe₂Cl, chlorodimethylaluminium (DMAC)", "CH₄, methane"], "series": [{"series": "on several surfaces: AlMe₂Cl monomer binds at X–H and loses Me as CH₄", "what_changes": "the surface", "here": "β-Si₃N₄(0001) with 6.0 NH₂ and 6.0 NH per nm²"}, {"series": "on β-Si₃N₄(0001) with 6.0 NH₂ and 6.0 NH per nm²: a precursor of Al binds at N–H and loses Me as CH₄", "what_changes": "the rest of the precursor", "here": "AlMe₂Cl monomer"}, {"series": "on β-Si₃N₄(0001) with 6.0 NH₂ and 6.0 NH per nm²: AlMe₂Cl monomer binds at N–H and loses L as HL", "what_changes": "which ligand L reacts", "here": "Me"}], "method": {"slab": "The slab was cut from the bulk crystal, with five atomic planes. Its lowest layers are held at the bulk's places, and their cut bonds are capped with H. Its top was annealed with the learned potential PET-MAD-S 1.6, and r²SCAN+rVV10 then chose among several forms. The cell has r²SCAN+rVV10's own lattice constants. The crystal's own narrow channels run straight through the slab, to its held back. For this record DFT relaxed all but the 60 held atoms of the slab's 159 (Si₄₅N₆₉H₄₅), in a periodic cell of 13.16 by 13.16 Å at 120° (1.50 nm²) that is 25 Å high.", "dft": "Plane-wave PAW DFT in our DFT code, with a cutoff of 510 eV (around which the plane waves fade out), the Γ point alone, Gaussian smearing of 0.01 eV and a dipole correction. Each gas is one molecule in a box, at the same cutoff. Structures were converged on r²SCAN+rVV10's own forces, to 0.03 eV/Å unless a doubt says otherwise, by our optimiser, in which a learned potential only chooses the next point. Each energy is then a single point with a search for lower electronic states, magnetic ones included. The values in HSE06-D3(BJ), rev-vdW-DF2, RPBE and ωB97M-V are such single points on r²SCAN+rVV10's structures, and not those methods' own minima or saddles. RPBE has no dispersion term, so can put a state that dispersion binds, as it does a large adsorbed molecule, far too high.", "search": "Paths were searched with the potential PET-MAD (PET-MAD-S 1.6, learned from r²SCAN without spin), with D3(BJ) added. From 18 choices of reacting atoms it relaxed 211 poses with the bonds half made, tried to climb from 32 of them to saddles, and drove the bonds from 20 other starts, and found 50 paths, repeats included. The choices were of these sorts: at an NH₂ bonded to one Si, with that group's own hydrogen; at an NH bonded to two Si, with that group's own hydrogen; at an NH₂ bonded to one Si, with the proton of a neighbour, an NH bonded to two Si; at an NH bonded to two Si, with the proton of a neighbour, an NH₂ bonded to one Si; at an NH bonded to two Si, with that group's own hydrogen, from a start that also touches an NH₂ bonded to one Si; at an NH₂ bonded to one Si, with that group's own hydrogen, from a start that also touches an NH bonded to two Si; at an NH₂ bonded to one Si, with that group's own hydrogen, from a start that also touches an NH₂ bonded to one Si. A second learned potential made 179 further searches for saddles and relaxed 200 poses of the adsorbed gas. The path that is given began as the second potential's proposal. 8 of the lowest paths were then tried in DFT. The record gives one that runs downhill from the gas if there is one, and otherwise the lowest, preferring those without side reactions. Each saddle has a negative curvature in DFT, and was followed down on both sides. A lower path, or another reaction altogether, may exist. Any barrier between the gas and the path's start wasn't searched for in DFT.", "clusters": "A value “on a cluster” is the slab's in ωB97M-V, plus the named method's less ωB97M-V's on C2H11AlClNSi, which is cut from each structure around the reacting atoms, with H on its 3 cut bonds. A gas is its own cluster. Those runs are our DFT code's, all-electron and scalar-relativistic, with the functionals in x2c-TZVPPall with added diffuse functions, and with no counterpoise correction. CCSD(T) is on restricted Hartree–Fock orbitals, with a frozen core and frozen natural orbitals, in x2c-TZVPPall, and MP2 adds the step to x2c-QZVPPall with diffuse functions, without extrapolating. Whatever the cluster leaves out, such as most of a molecule's binding by dispersion, stays the hybrid's. As a test of the cut, the change from r²SCAN+rVV10 to ωB97M-V in the barrier differs by 0.02 eV between cluster and slab, or 2% of that value.", "zero_point_terms": "They are harmonic, from the vibrations of 14 atoms at and around the reacting bonds, with all the others held. Each is for r²SCAN+rVV10's own states, and needn't suit a method whose value is between others.", "warnings": "The optimiser's points go through the program's interface for dynamics, which can warn of a trajectory's energy whenever the search jumps to an unrelated structure. A real change of electronic state at a given structure shows against its single point, and is then listed as a doubt."}, "known_errors": ["This sort of step missed our check against measurements. Against 4 measured apparent activation energies, of silanes with silica's OH and of water with Al–CH₃, with zero-point terms added, r²SCAN+rVV10 was off by 0.27 eV on average (31% of their mean size), and too low in 2. On the same structures the error was 0.26 eV (30%) in HSE06-D3(BJ), 0.28 eV (33%) in rev-vdW-DF2, 0.48 eV (56%) in RPBE. Of 5 differences over 0.3 eV between those cases, r²SCAN+rVV10 had the right sign in 3, and was off by 0.45 eV (55%) on average. One reference was measured in supercritical CO₂, and one is our slope through two measured rates. No barrier of a metal precursor, or on a nitride, was checked. As a rough test of energies, one molecule's ligand exchanges in r²SCAN+rVV10 released this share of a whole cycle's measured heat, which includes the film's condensation: 72% for Al₂O₃.", "In 97 random steps of this kind, searched with one potential, a second search with twice the tries found a path more than 0.1 eV lower, or one with no barrier, in 16, where barriers averaged 0.9 eV. Three slower ones hadn't ended, and neither search can find a mechanism that wasn't among its routes.", "On our structures, mostly of non-metals, VASP's single points repeated 133 of r²SCAN+rVV10's barriers to 0.008 eV on average (1% of their mean size), and 159 reaction energies to 0.012 eV (1%). A finer k-mesh moved such values by under 0.01 eV on average (under 1%), and by 0.17 eV at most.", "Energies are electronic ones, extrapolated to no smearing, with no zero-point, thermal or entropy terms and no spin–orbit coupling. They hold for this slab and coverage, and the slab's size wasn't varied for this case."], "reacting_bonds": {"site_and_mechanism": "at an NH₂ bonded to one Si, with that group's own hydrogen", "bonds_to_form": ["H137–C165", "Al160–N134"], "bonds_to_break": ["N134–H137", "Al160–C165"]}, "outcome": "One saddle was found on the path.", "values": [{"quantity": "barrier", "definition": "The energy of the saddle less that of the path's start.", "eV": {"r²SCAN+rVV10": 1.37, "CCSD(T) on a cluster": 1.57, "HSE06-D3(BJ)": 1.45, "rev-vdW-DF2": 1.33, "RPBE": 1.38, "ωB97M-V": 1.56}, "agreement": "The slab's 4 methods with dispersion span 0.23 eV, or 17% of r²SCAN+rVV10's value.", "zero_point_term_to_add_eV": {"r²SCAN+rVV10": -0.13}}, {"quantity": "saddle's energy from the gas", "definition": "The energy of the saddle less that of the reactants apart. It's negative where the saddle lies below the gas's level.", "eV": {"r²SCAN+rVV10": -0.4, "CCSD(T) on a cluster": -0.21, "HSE06-D3(BJ)": -0.45, "rev-vdW-DF2": -0.27, "RPBE": 0.57, "ωB97M-V": -0.19}, "agreement": "The slab's 4 methods with dispersion agree on the sign, and span 0.26 eV, or 65% of r²SCAN+rVV10's value. RPBE, without dispersion, has the opposite sign to r²SCAN+rVV10.", "zero_point_term_to_add_eV": {"r²SCAN+rVV10": -0.05}}, {"quantity": "reverse barrier", "definition": "The energy of the saddle less that of the path's end.", "eV": {"r²SCAN+rVV10": 1.14, "CCSD(T) on a cluster": 1.38, "HSE06-D3(BJ)": 1.16, "rev-vdW-DF2": 1.17, "RPBE": 1.3, "ωB97M-V": 1.35}, "agreement": "The slab's 4 methods with dispersion span 0.21 eV, or 18% of r²SCAN+rVV10's value.", "zero_point_term_to_add_eV": {"r²SCAN+rVV10": -0.1}}, {"quantity": "adsorption energy", "definition": "The energy of the path's start less that of the reactants apart. It's negative where the gas binds, before it reacts. Only places near the reacting sites were searched.", "eV": {"r²SCAN+rVV10": -1.78, "CCSD(T) on a cluster": -1.79, "HSE06-D3(BJ)": -1.9, "rev-vdW-DF2": -1.6, "RPBE": -0.81, "ωB97M-V": -1.75}, "agreement": "The slab's 4 methods with dispersion agree on the sign, and span 0.30 eV, or 17% of r²SCAN+rVV10's value. RPBE, without dispersion, has the same sign as r²SCAN+rVV10.", "zero_point_term_to_add_eV": {"r²SCAN+rVV10": 0.08}}, {"quantity": "reaction energy", "definition": "The energy of the products apart less that of the reactants apart. It's negative where the step releases energy. The surface after was relaxed from this path's end, and may not be in its lowest form.", "eV": {"r²SCAN+rVV10": -1.37, "CCSD(T) on a cluster": -1.41, "HSE06-D3(BJ)": -1.43, "rev-vdW-DF2": -1.31, "RPBE": -0.91, "ωB97M-V": -1.35}, "agreement": "The slab's 4 methods with dispersion agree on the sign, and span 0.12 eV, or 9% of r²SCAN+rVV10's value. RPBE, without dispersion, has the same sign as r²SCAN+rVV10.", "zero_point_term_to_add_eV": {"r²SCAN+rVV10": 0.0}}, {"quantity": "reaction energy to the lowest product found", "definition": "The same equation's energy, to the lowest product of a separate search over sites and conformers, which a learned potential proposed and DFT relaxed. No path to that product was calculated. This case's series take this value. Its route or site, before it relaxed: at an NH bonded to two Si, with that group's own hydrogen, from a start that also touches an NH₂ bonded to one Si. In it N101 is bonded to Si65, Si89 and Al160; N153 is bonded to H156, H159, Si93 and Al160; Al160 is bonded to N101, C161, N153, Cl169 and N134.", "eV": {"r²SCAN+rVV10": -2.21, "HSE06-D3(BJ)": -2.31, "rev-vdW-DF2": -1.98, "RPBE": -1.09, "ωB97M-V": -2.21}, "agreement": "The slab's 4 methods with dispersion agree on the sign, and span 0.33 eV, or 15% of r²SCAN+rVV10's value. RPBE, without dispersion, has the same sign as r²SCAN+rVV10."}, {"quantity": "reaction energy before anything leaves", "definition": "The energy of the path's end less that of the reactants apart.", "eV": {"r²SCAN+rVV10": -1.54, "CCSD(T) on a cluster": -1.59, "HSE06-D3(BJ)": -1.61, "rev-vdW-DF2": -1.44, "RPBE": -0.74, "ωB97M-V": -1.54}, "agreement": "The slab's 4 methods with dispersion agree on the sign, and span 0.17 eV, or 11% of r²SCAN+rVV10's value. RPBE, without dispersion, has the same sign as r²SCAN+rVV10.", "zero_point_term_to_add_eV": {"r²SCAN+rVV10": 0.05}}, {"quantity": "desorption energy of what leaves", "definition": "The energy of the products apart less that of the path's end. It includes the surface's relaxation afterwards, and no barrier to it was searched for.", "eV": {"r²SCAN+rVV10": 0.17, "CCSD(T) on a cluster": 0.17, "HSE06-D3(BJ)": 0.18, "rev-vdW-DF2": 0.13, "RPBE": -0.18, "ωB97M-V": 0.19}, "agreement": "The slab's 4 methods with dispersion agree on the sign, and span 0.06 eV, or 35% of r²SCAN+rVV10's value. RPBE, without dispersion, has the opposite sign to r²SCAN+rVV10.", "zero_point_term_to_add_eV": {"r²SCAN+rVV10": -0.05}}], "rate_constants": {"about": "log₁₀ of rates in s⁻¹ over one saddle at one site, by harmonic transition-state theory. Each takes its method's energies, and r²SCAN+rVV10's quantum vibrations of the atoms that the zero-point terms cover, with those under 50 cm⁻¹ raised to that. The spread is that of the methods with dispersion. It isn't the whole error, since tunnelling, other paths, anharmonic motion and the other atoms' entropy are left out. None is given where a barrier is too low for the theory, or from a molecule that the method binds by under 3kT. They haven't been checked against measurements, and aren't rates of growth or etching.", "tables": [{"of": "From the gas over the saddle. It's for a free site and an ideal gas at 1 Torr, and holds while adsorbed molecules mostly desorb again. None is given where they would mostly fill the site.", "rates": [{"celsius": 300, "log10_per_second": {"r²SCAN+rVV10": null, "CCSD(T) on a cluster": null, "HSE06-D3(BJ)": null, "rev-vdW-DF2": 1.9, "RPBE": -5.5, "ωB97M-V": null}}, {"celsius": 400, "log10_per_second": {"r²SCAN+rVV10": 2.6, "CCSD(T) on a cluster": 1.1, "HSE06-D3(BJ)": 2.9, "rev-vdW-DF2": 1.5, "RPBE": -4.7, "ωB97M-V": 1.0}, "spread_in_decades": 1.9}]}, {"of": "From the path's start over the saddle. The molecule can desorb instead, so this doesn't rank gases by how readily they react.", "rates": [{"celsius": 100, "log10_per_second": {"r²SCAN+rVV10": -4.1, "CCSD(T) on a cluster": -6.8, "HSE06-D3(BJ)": -5.1, "rev-vdW-DF2": -3.5, "RPBE": -4.1, "ωB97M-V": -6.6}, "spread_in_decades": 3.3}, {"celsius": 200, "log10_per_second": {"r²SCAN+rVV10": -0.4, "CCSD(T) on a cluster": -2.6, "HSE06-D3(BJ)": -1.3, "rev-vdW-DF2": 0.0, "RPBE": -0.5, "ωB97M-V": -2.4}, "spread_in_decades": 2.6}, {"celsius": 300, "log10_per_second": {"r²SCAN+rVV10": 1.9, "CCSD(T) on a cluster": 0.1, "HSE06-D3(BJ)": 1.2, "rev-vdW-DF2": 2.2, "RPBE": 1.9, "ωB97M-V": 0.3}, "spread_in_decades": 2.1}, {"celsius": 400, "log10_per_second": {"r²SCAN+rVV10": 3.6, "CCSD(T) on a cluster": 2.0, "HSE06-D3(BJ)": 3.0, "rev-vdW-DF2": 3.8, "RPBE": 3.5, "ωB97M-V": 2.2}, "spread_in_decades": 1.8}]}, {"of": "Backwards from the path's end over the saddle. The molecule can desorb instead, so this doesn't rank gases by how readily they react.", "rates": [{"celsius": 100, "log10_per_second": {"r²SCAN+rVV10": -2.7, "CCSD(T) on a cluster": -5.9, "HSE06-D3(BJ)": -3.1, "rev-vdW-DF2": null, "RPBE": null, "ωB97M-V": -5.6}}, {"celsius": 200, "log10_per_second": {"r²SCAN+rVV10": 0.2, "CCSD(T) on a cluster": -2.4, "HSE06-D3(BJ)": -0.1, "rev-vdW-DF2": null, "RPBE": null, "ωB97M-V": -2.1}}]}]}, "states": {"about": "All of these are r²SCAN+rVV10's, unless a key names another method. An atom's number is its place in the cell, and a bonded neighbour is any atom within about 1.3 times the sum of the covalent radii, which at a saddle can be a mere contact. Energies count from the surface before the step, with any arriving gas far away. An imaginary wavenumber is from DFT's curvature along a direction that the optimiser's model gave, so its size is a lower limit. Stiff vibrations are the harmonic ones above 1300 cm⁻¹, of the atoms around the reacting bonds alone. A slab's gap and edges are those of the whole thin slab at its k-points, surface states and underside included, so they aren't the material's own. Where a molecule has no bound empty level, its LUMO is a state of its box. The dipole is the whole cell's, and is positive where its positive end is on top.", "in_order": [{"state": "the surface before the step", "is": "a minimum", "lengths_Å": {"N134–H137": 1.01}, "stiff_vibrations_per_cm": [1536, 3525, 3624], "bonded_neighbours_Å": {"N134": "H140 1.01, H137 1.01, Si86 1.73", "H137": "N134 1.01"}, "bader_charges_e": {"N134": -1.57, "H137": 0.36}, "gap_eV": {"r²SCAN+rVV10": 3.73, "HSE06-D3(BJ)": 4.21}, "band_edges_from_the_vacuum_eV": {"r²SCAN+rVV10": {"highest_filled": -4.25, "lowest_empty": -0.52}, "HSE06-D3(BJ)": {"highest_filled": -4.84, "lowest_empty": -0.63}}, "dipole_e_Å": 0.76}, {"state": "the arriving gas", "is": "a molecule of AlC₂H₆Cl", "lengths_Å": {"Al160–C165": 1.94}, "bonded_neighbours_Å": {"Al160": "C165 1.94, C161 1.94, Cl169 2.11", "C165": "H166 1.09, H167 1.09, H168 1.09, Al160 1.94"}, "bader_charges_e": {"Al160": 2.36, "C165": -0.77}, "homo_lumo_gap_eV": {"r²SCAN+rVV10": 5.82, "HSE06-D3(BJ)": 6.49}}, {"state": "the path's start", "is": "a minimum", "energy_eV": -1.78, "lengths_Å": {"H137–C165": 2.85, "Al160–N134": 1.99, "N134–H137": 1.02, "Al160–C165": 1.97}, "bonded_neighbours_Å": {"N134": "H137 1.02, H140 1.03, Si86 1.79, Al160 1.99", "H137": "N134 1.02", "Al160": "C161 1.96, C165 1.97, N134 1.99, Cl169 2.19", "C165": "H167 1.09, H168 1.10, H166 1.10, Al160 1.97"}, "bader_charges_e": {"N134": -1.69, "H137": 0.39, "Al160": 2.43, "C165": -0.7, "sum over the atoms from the gas": -0.01}, "gap_eV": {"r²SCAN+rVV10": 4.15, "HSE06-D3(BJ)": 4.74}, "dipole_e_Å": -0.18}, {"state": "the saddle", "is": "a saddle", "energy_eV": -0.4, "lengths_Å": {"H137–C165": 1.43, "Al160–N134": 1.87, "N134–H137": 1.36, "Al160–C165": 2.15}, "angles_deg": {"N134–H137–C165": 156, "Al160–C165–H137": 55, "H137–N134–Al160": 64, "C165–Al160–N134": 85}, "imaginary_wavenumber_per_cm": 1385, "bonded_neighbours_Å": {"N134": "H140 1.03, Si86 1.74, Al160 1.87", "H137": "Al160 1.76", "Al160": "H137 1.76, N134 1.87, C161 1.94, C165 2.15, Cl169 2.15", "C165": "H168 1.09, H166 1.09, H167 1.10, Al160 2.15"}, "bader_charges_e": {"N134": -1.88, "H137": 0.34, "Al160": 2.45, "C165": -0.59}, "gap_eV": {"r²SCAN+rVV10": 3.91, "HSE06-D3(BJ)": 4.44}, "dipole_e_Å": 0.29}, {"state": "the path's end", "is": "a minimum", "energy_eV": -1.54, "lengths_Å": {"H137–C165": 1.09, "Al160–N134": 1.76, "N134–H137": 3.27, "Al160–C165": 3.29}, "bonded_neighbours_Å": {"N134": "H140 1.03, Si86 1.73, Al160 1.76", "H137": "C165 1.09", "Al160": "N134 1.76, C161 1.94, Cl169 2.13", "C165": "H167 1.09, H166 1.09, H137 1.09, H168 1.09"}, "bader_charges_e": {"N134": -2.05, "H137": 0.02, "Al160": 2.41, "C165": -0.01}, "gap_eV": {"r²SCAN+rVV10": 3.64, "HSE06-D3(BJ)": 4.17}, "dipole_e_Å": 0.49}, {"state": "the surface after the step", "is": "a minimum", "lengths_Å": {"Al160–N134": 1.76}, "stiff_vibrations_per_cm": [1446, 1448, 3014, 3085, 3106, 3262], "bonded_neighbours_Å": {"N134": "H140 1.03, Si86 1.73, Al160 1.76", "Al160": "N134 1.76, C161 1.94, Cl169 2.12"}, "bader_charges_e": {"N134": -2.06, "Al160": 2.4}, "gap_eV": {"r²SCAN+rVV10": 3.57, "HSE06-D3(BJ)": 4.14}, "band_edges_from_the_vacuum_eV": {"r²SCAN+rVV10": {"highest_filled": -4.58, "lowest_empty": -1.01}, "HSE06-D3(BJ)": {"highest_filled": -5.17, "lowest_empty": -1.03}}, "dipole_e_Å": 0.48}, {"state": "the leaving gas", "is": "a molecule of CH₄", "lengths_Å": {"H137–C165": 1.09}, "bonded_neighbours_Å": {"H137": "C165 1.09", "C165": "H167 1.09, H168 1.09, H137 1.09, H166 1.09"}, "bader_charges_e": {"H137": -0.01, "C165": 0.02}, "homo_lumo_gap_eV": {"r²SCAN+rVV10": 9.74, "HSE06-D3(BJ)": 10.18}}]}, "structures": {"about": "Positions in Å of the reacting groups and the atoms that hold them, with the vacuum along +z. The slab is periodic in its plane, so two bonded atoms may be printed a cell apart. The minima and saddles are r²SCAN+rVV10's.", "the path's start": "Si86 1.54 9.85 12.98; N134 2.04 8.91 14.42; H137 3.06 8.88 14.36; H140 1.77 7.94 14.20; Al160 1.78 9.12 16.38; C161 -0.08 8.81 16.91; H162 -0.76 9.61 16.62; H163 -0.12 8.76 18.01; H164 -0.50 7.86 16.54; C165 3.15 7.86 17.02; H166 2.87 6.82 16.81; H167 3.32 7.93 18.10; H168 4.13 8.02 16.54; Cl169 2.32 11.19 16.83", "the saddle": "Si86 1.53 9.82 13.02; N134 1.90 8.91 14.45; H137 3.04 8.68 15.16; H140 1.63 7.94 14.23; Al160 1.80 9.18 16.30; C161 0.55 8.08 17.30; H162 -0.48 8.44 17.17; H163 0.75 8.08 18.38; H164 0.56 7.04 16.96; C165 3.82 8.47 16.34; H166 4.27 7.57 15.90; H167 3.59 8.19 17.38; H168 4.57 9.26 16.37; Cl169 2.01 11.21 16.97", "the path's end": "Si86 1.53 9.82 13.03; N134 1.95 8.91 14.44; H137 4.43 7.36 15.88; H140 1.80 7.92 14.21; Al160 1.87 9.17 16.18; C161 1.31 7.78 17.41; H162 0.22 7.82 17.55; H163 1.77 7.87 18.39; H164 1.54 6.79 17.00; C165 4.74 7.71 16.87; H166 5.79 7.48 17.01; H167 4.16 7.21 17.64; H168 4.61 8.79 16.95; Cl169 2.25 11.10 16.99"}, "run_times": ["search for the step's paths with the learned potential PET-MAD and D3(BJ) (169 atoms): 4,370 s on 16 vCPUs (AMD EPYC).", "first guesses at the step's saddles with the learned potential PET-MAD and D3(BJ) (169 atoms): 684 s on 16 vCPUs (AMD EPYC).", "searches for saddles and their ends with a learned potential, and not DFT, 3 runs (169 atoms): 40 to 319 s each on one shared H100.", "turning groups about their bonds, with no energies: 4 s on 4 vCPUs (Intel Xeon).", "relaxations with a learned potential, and not DFT, 2 runs (164 to 169 atoms): 53 to 58 s each on one shared H100.", "checks of the proposed structures with the learned potential PET-MAD and D3(BJ), 2 runs (169 atoms): 44 to 346 s each on 8 vCPUs (Intel Xeon).", "r²SCAN+rVV10 relaxation in our DFT code, with the learned potential PET-MAD choosing the steps, 11 runs (159 to 169 atoms): 33 to 112 s each on 16 vCPUs (AMD EPYC, Intel Xeon).", "r²SCAN+rVV10 single point in our DFT code, with a search for lower electronic states, 14 runs (159 to 169 atoms): 46 to 150 s each on 16 vCPUs (AMD EPYC, Intel Xeon).", "r²SCAN+rVV10 relaxation of a molecule in our DFT code, with the learned potential PET-MAD choosing the steps, 3 runs (5 to 10 atoms): 19 to 22 s each on 8 vCPUs (AMD EPYC).", "r²SCAN+rVV10 single point of a molecule in our DFT code, with a search for lower electronic states, 3 runs (5 to 10 atoms): 20 to 24 s each on 8 vCPUs (AMD EPYC).", "r²SCAN+rVV10 search for saddles and their ends in our DFT code, with the learned potential PET-MAD choosing the steps (169 atoms): 1,053 s on 16 vCPUs (AMD EPYC).", "search for the lowest product with the learned potential PET-MAD and D3(BJ) (169 atoms): 735 s on 16 vCPUs (AMD EPYC).", "rev-vdW-DF2 single point in our DFT code, with a search for lower electronic states, 2 runs (159 to 164 atoms): 39 to 47 s each on 16 vCPUs (AMD EPYC).", "RPBE single point in our DFT code, with a search for lower electronic states, 2 runs (159 to 164 atoms): 32 to 38 s each on 16 vCPUs (Intel Xeon).", "HSE06-D3(BJ) single point in our DFT code, with a search for lower electronic states, 2 runs (159 to 164 atoms): 13 to 14 s each on one H200.", "ωB97M-V single point in our DFT code, with a search for lower electronic states, 2 runs (159 to 164 atoms): 23 s each on one H200.", "rev-vdW-DF2 single point of a molecule in our DFT code, with a search for lower electronic states, 2 runs (5 to 10 atoms): 16 to 29 s each on 8 vCPUs (AMD EPYC, Intel Xeon).", "RPBE single point of a molecule in our DFT code, with a search for lower electronic states, 2 runs (5 to 10 atoms): 9 to 15 s each on 8 vCPUs (AMD EPYC, Intel Xeon).", "HSE06-D3(BJ) single point of a molecule in our DFT code, with a search for lower electronic states, 2 runs (5 to 10 atoms): 18 to 19 s each on 8 vCPUs (AMD EPYC).", "ωB97M-V single point of a molecule in our DFT code, with a search for lower electronic states, 2 runs (5 to 10 atoms): 43 to 47 s each on 8 vCPUs (AMD EPYC).", "rev-vdW-DF2 single points on 4 structures in our DFT code, with a search for lower electronic states (169 atoms): 220 s on 16 vCPUs (AMD EPYC).", "RPBE single points on 4 structures in our DFT code, with a search for lower electronic states (169 atoms): 162 s on 16 vCPUs (Intel Xeon).", "HSE06-D3(BJ) single points on 4 structures in our DFT code, with a search for lower electronic states (169 atoms): 55 s on one H100.", "ωB97M-V single points on 4 structures in our DFT code, with a search for lower electronic states (169 atoms): 101 s on one H200.", "r²SCAN+rVV10 force constants by finite differences in our DFT code, 5 runs (159 to 169 atoms): 188 to 1,358 s each on 16 vCPUs (AMD EPYC, Intel Xeon).", "r²SCAN+rVV10 force constants by finite differences in our DFT code, 2 runs (5 to 10 atoms): 77 to 357 s each on 8 vCPUs (AMD EPYC, Intel Xeon).", "single points of a molecule or a capped cluster in HSE06-D3(BJ), ωB97M-V, r²SCAN+rVV10, in a triple-zeta basis, in our DFT code, 7 runs (5 to 17 atoms): 5 to 17 s each on 8 vCPUs (AMD EPYC).", "CCSD(T) of a molecule or a capped cluster in a triple-zeta basis, with MP2 in a quadruple-zeta one, in our DFT code, 4 runs (5 to 12 atoms): 6 to 63 s each on 8 vCPUs (AMD EPYC).", "CCSD(T) of a molecule or a capped cluster in a triple-zeta basis, with MP2 in a quadruple-zeta one, in our DFT code, 3 runs (17 atoms): 38 to 44 s each on 16 vCPUs (AMD EPYC)."]}